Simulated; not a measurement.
{"formula": "Cs2LiRuCl6", "space_group": "P-3m1", "property": "lattice thermal conductivity", "of": {"temperature_K": 600}, "method": {"name": "the phonons' Boltzmann equation with three-phonon, four-phonon and isotope scattering but none by spins, and wave-like tunnelling between branches, on forces from r²SCAN+rVV10", "program": "The DFT code, phono3py 4.13 and FourPhonon 1.3, with our own scripts for the force constants", "known_error": "In our tests near 300 K, some in PBEsol, crystals that were too anharmonic for this method or had imaginary modes came out at 0.3 to 4 times the measured value."}, "notes": ["The crystal is taken as perfectly ordered, and any mixing of its elements on one kind of site, as in a solid solution, would usually lower the conductivity, and greatly if their masses differ widely.", "Wavevectors q are in the reciprocal axes of the conventional cell.", "The remaining notes are on the crystal's structure and ground state.", "Without a U, the gap in r²SCAN+rVV10 of a compound with moments on an open d shell can be several times too narrow.", "r²SCAN+rVV10 can choose the wrong magnetic order, or give one to a crystal that really has none."], "caution": "Some of these results are doubtful; see the notes after them.", "values": {"conductivity_W_per_m_K": null}, "structure": {"cell": {"a": 7.113, "c": 5.96}, "sites": [["Cs", "2d", "1/3", "2/3", 0.246], ["Li", "1a", 0, 0, 0], ["Ru", "1b", 0, 0, 0.5], ["Cl", "6i", 0.1571, 0.8429, 0.7325]], "relaxed_in": "r²SCAN+rVV10", "starting_structure": "a calculated one, made by putting other elements into a structure from the Materials Project or the Crystallography Open Database and relaxing it with the learned potential PET-OMat"}, "ground_state": {"method": "r²SCAN+rVV10", "program": "dft", "energy_above_hull_meV_per_atom": 0, "magnetic_order": "antiferromagnetic", "kind_of_order_is_decided_in_this_method": false}, "notes_on_the_results": {"notes": ["The conductivity isn't settled, since in displacements as large as thermal motion's at 600 K the cubic forces are 32.2% of the harmonic ones, and we trust force constants of the lattice at rest only up to 30%. The fitted force constants give no imaginary phonon.", "Its phonons' widths are on average 18.0% of their frequencies, counting none as over 100%, where we trust this perturbation theory only up to 8%. The solution itself came to 0.55 W/(m K), as a mean over directions. That and the figures below may be far off, and count as no values. In our tests, crystals that were too anharmonic mostly came out at 0.4 to 0.9 times their measured conductivities, but CuI at 4 times. The force constants were fitted to the forces in 50 randomly displaced supercells, with Born charges found by perturbation theory with PBEsol+U, on the crystal as relaxed in that, with a U of 3.5 eV on Ru.", "By direction, the solution came to 0.48 W/(m K) in the plane of a and b, and 0.71 along c.", "The forces are those of the antiferromagnetic state that was calculated, at 0 K. Its spins then have less symmetry than the crystal, so the fit averages the force constants over their domains, and misses the harmonic forces by 5.1%. Heat that the spins carry is left out, and so is their scattering of phonons. That scattering would lower the lattice's part, above all where the spins are disordered. In our test at 300 K, MnF₂, MnO and MnTe, and NiO and Fe₂O₃ with a U, came out at 0.7 to 1.4 times their measured conductivities, but Cr₂O₃ at 3.4 times.", "The heat capacity is 1.56 MJ/(m³ K). In displacements as large as classical thermal motion's, the cubic forces are 32% of the harmonic ones. The strongest bonds set that figure, which says little of a loosely held atom. Over all the modes, most of which carry little heat, the phonons' widths are on average 18.0% of their frequencies. Four-phonon collisions make 20% of the scattering of those that carry the heat.", "Half of the heat is carried by phonons below 32 cm⁻¹, and nine tenths below 148, in a spectrum that reaches 372 and whose widest gap runs from 107 to 134. Half is carried by free paths of over 5.4 nm, in modes that hold 1.1% of the heat capacity. Half is carried by phonons that are faster than 1.7 km/s, and half by those that live longer than 2.9 ps. These medians follow whichever modes still carry the heat, so more scattering can raise them.", "By frequency, in steps of 20 cm⁻¹ from zero, the shares of the heat are 25, 41, 11, 8, 5, 0, 0, 2, 3 and 0%, with 5% above 200. By branch, counted from the lowest at each wavevector, the first 6 carry 21, 24, 24, 2, 3 and 3%, and the other 24 together 22%.", "These are the 8 modes with the largest shares of the heat on this mesh of 891 wavevectors, each with its number of equivalent wavevectors, its frequency, speed and lifetime, and their joint share: branch 3 at q = (1/9, 0, 0), ×6, 19 cm⁻¹, 3.1 km/s, 14 ps, 6.7%; branch 2 at q = (1/9, 0, 0), ×6, 11 cm⁻¹, 1.8 km/s, 21 ps, 3.5%; branch 3 at q = (0, 0, 1/11), ×2, 18 cm⁻¹, 3.4 km/s, 17 ps, 3.0%; branch 3 at q = (0, 1/9, 1/11), ×6, 23 cm⁻¹, 2.8 km/s, 8.7 ps, 2.8%; branch 2 at q = (1/9, 0, 1/11), ×6, 17 cm⁻¹, 2.1 km/s, 14 ps, 2.7%; branch 3 at q = (1/9, 0, 1/11), ×6, 23 cm⁻¹, 2.8 km/s, 8.3 ps, 2.7%; branch 2 at q = (0, 1/9, 1/11), ×6, 17 cm⁻¹, 2.1 km/s, 12 ps, 2.3%; branch 3 at q = (1/9, 1/9, 1/11), ×12, 33 cm⁻¹, 2.7 km/s, 3.7 ps, 1.9%. The modes nearest Γ also stand for the longer waves that the mesh misses, so their shares, and those of the lowest frequencies, depend on the mesh. The four-phonon rates are sampled at random, so the lifetime and share of a mode that is scattered mostly that way can be far off.", "It would be 20% higher without four-phonon scattering, the same with one isotope of each element, and 1% lower by relaxation times, which treat every collision as resisting the flow. Tunnelling between modes gives 29% of it, or 0.16 W/(m K), which is left out of the shares of the heat above. Our own correction for the longest sound waves, which phono3py's mesh samples poorly, gives 8% of the conductivity. In grains of 100 nm, whose walls scatter every phonon, it is 0.51 W/(m K), or 93% as much. That includes 0.16 W/(m K) of tunnelling, which was calculated again with the walls' scattering added to the modes' widths. Of the heat in those grains, tunnelling aside, half is carried below 34 cm⁻¹ and nine tenths below 155, and the lowest three branches carry 66%. With tunnelling, the conductivity within such a grain is 0.43 W/(m K) along a, 0.43 along b and 0.66 along c. Tunnelling isn't calculated again for the mean values without four-phonon scattering and with one isotope of each element, but is held at 0.16 W/(m K).", "By the fitted force constants, the lowest optical mode at Γ is 48 cm⁻¹, moving the atoms mostly along c, with 100% of its kinetic energy on Cs; and the lowest mode of the waves that double the cell, at M, is 32 cm⁻¹, moving the atoms mostly along c, with 49% of its kinetic energy on Cl, 25% on Ru and 24% on Cs. Under 40 cm⁻¹ the fit can be off by tens of cm⁻¹, and can hide a weak instability. A mode can be low because its atoms are heavy, so these shares needn't show which atom is held most loosely.", "At 600 K its phonons are strongly damped. Heat then also shifts their frequencies, which is left out, and can change the value by a third or more.", "A separate calculation of its harmonic spectrum, by frozen waves, found no imaginary mode at its own wavevectors.", "The remaining notes are on the crystal's structure and ground state.", "The magnetic order is undecided, since the lowest states are too close to rank with confidence.", "In its magnetic order, a distortion strains the crystal by up to 0.3% and shifts atoms by up to 0.02 Å, which is averaged out in the structure that is given.", "The ground state leaves out spin–orbit coupling, which is strong on Ru, and can change or remove the moments, and with them the order and any gap."]}, "run_times": {"this_property": ["Drawing of randomly displaced supercells: 1 s on 4 vCPUs (Intel Xeon).", "r²SCAN+rVV10 single point, 54 runs (spin-polarised): from 62 s (60 atoms, 4 k-points) to 19 min (100 atoms, 6 k-points) on 16 vCPUs (Intel Xeon), summing to 3.2 h.", "PBEsol+U single point, 4 runs (20 atoms, spin-polarised): from 11 s (16 k-points, light settings) to 24 s (24 k-points) on 4 vCPUs (Intel Xeon), summing to 62 s.", "PBEsol+U single point (20 atoms, 81 k-points, spin-polarised): 8 s on 16 vCPUs (AMD EPYC).", "PBEsol+U search for the lowest filling of the orbitals, 2 runs (20 atoms, 8 k-points, spin-polarised, light settings): 10 s to 2.1 min each on 4 vCPUs (Intel Xeon).", "PBEsol+U relaxation (20 atoms, 24 k-points, spin-polarised, 5 steps): 18 s on 16 vCPUs (Intel Xeon).", "PBEsol+U single point with band energies, 2 runs (20 atoms, 81 k-points, spin-polarised): 9 s (bands at 10 k-points) and 26 s (bands at 47 k-points) on 16 vCPUs.", "PBEsol+U DFPT permittivity and Born charges with their ground state (20 atoms, 36 k-points, further k-points of its own for the field's response, spin-polarised): 3.1 min on 16 vCPUs (Intel Xeon).", "phono3py and FourPhonon, phonon Boltzmann transport with three-phonon scattering and randomly sampled four-phonon processes, after a fit of force constants to given forces (10 atoms, 891 three-phonon q-points): 2.4 min on 16 vCPUs (Intel Xeon).", "Together these used 53 vCPU-hours."]}}